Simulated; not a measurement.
{"material": "amorphous SiO₂/largely crystalline HfO₂ with an oxide layer of 75% Dy and 25% Y", "family": "dipole layers between amorphous silica and largely crystalline hafnia", "design": {"dopant": "Y", "codopant": "Dy", "share": 75}, "added_cations_1e14_per_cm2": {"Dy": 5.44, "Y": 1.81}, "method": "Learned potentials made this structure. NEP89 quenched the two films, and PET-MAD relaxed them, and then, with every mass set to 25 u, melted the middle of the stack at 5000 K, held it at 3200 K for 4.5 ps, cooled it to 1400 K in 9 ps and then to 100 K, and relaxed it. r²SCAN in our DFT code at 500 eV (PAW, Γ point, dipole correction) then relaxed it for up to 12 steps, towards 0.12 eV/Å. Atoms tagged 0 stayed where the potentials put them, and those tagged 2 moved as one body. The undoped stacks' and crystalline oxides' values were calculated beforehand in our DFT code, with the same PAW files. A threshold shift is the vacuum step of a blank, which is the same stack with a layer of HfO₂, less this stack's. The learned potential is poor for open 4f shells, so it melted Y in place of Dy, and only the DFT relaxation tells the two apart. There Dy is trivalent, with its 4f electrons held in the core, so their levels are left out of the gap.", "check_against_measurements": "This method missed its check: for six elements, differences between mean shifts were 0.32 V off, where 0.25 was allowed and predicting no change gives 0.44. That supports a large change's direction, and not its size. The other quantities are unchecked. Measured with Dy alone, in other stacks: about −0.25 V from a 1 nm cap, of which an unknown share reached the interface (Van Elshocht et al., Journal of Vacuum Science and Technology B 27, 209, 2009). Measured with Y alone, in other stacks: −0.14 V for 0.1 nm of its oxide, and −0.22 V for 0.7 nm (Zheng et al., IEEE Transactions on Electron Devices, 2022).", "limits": "There is no silicon channel, gate metal or fixed charge, and the layer was put at the interface by hand. The potentials have no explicit long-range electrostatics. PET-MAD's energies favour large dipoles more than r²SCAN's do, so it probably exaggerates differences between layers. The slab's free faces can set its gap. The melt's height is fixed by an assumed volume for each oxide, which the added thickness mostly repeats.", "note": "This is one small glass. Its step scatters from glass to glass by 0.6 to 1.2 V, depending on the layer, so only the mean of many is a prediction. A state's shares are as our DFT code divides it among the atoms, and another division would give other shares.", "caution": "Some of these results are doubtful; see the notes after them.", "zero_of_the_shifts": "The blank only adds HfO₂ to HfO₂, which should shift nothing, yet its vacuum step lies 0.26 ± 0.05 V from that of the stack with no layer, for an unknown cause. So the zero of these shifts is unsure by about that much, and those from the blank were mostly more negative than the measured ones.", "threshold_shift_of_all_cells_V": {"mean": -0.321, "standard_error": 0.068, "cells": 128, "mean_from_the_stack_with_no_layer": -0.056}, "r2SCAN": {"vacuum_step_hafnia_less_silica_eV": 0.438, "slab_gap_eV": 3.301, "highest_filled_state_shares": {"Si": 0.0, "O": 0.95, "Hf": 0.05, "Dy": 0.0, "Y": 0.0}, "lowest_empty_state_shares": {"Si": 0.12, "O": 0.62, "Hf": 0.08, "Dy": 0.14, "Y": 0.05}, "threshold_shift_V": -1.964, "largest_force_left_eV_per_angstrom": 0.098, "dopants": {"Dy": {"effective_coordination_number": 5.27, "oxygen_bond_angstrom": 2.262, "share_of_its_oxygens_on_Si": 0.41, "share_of_its_oxygens_on_Hf": 0.59}, "Y": {"effective_coordination_number": 4.76, "oxygen_bond_angstrom": 2.217, "share_of_its_oxygens_on_Si": 0.4, "share_of_its_oxygens_on_Hf": 0.6}}, "Si_O_Si_bridges": 44, "oxygens_on_one_Si": 9, "O_O_bonds": 0}, "structure_from_the_learned_potentials": {"cell_angstrom": [10.5, 10.5, 29.0], "elements": "Si Si O O Si O Si O Si Si O O O O O O Si O O Si O O Si O O O O O Si O O O O Si O O Si Si O O Si O Si Si O O Si Si O O O O O O Si O O O O O O O Si O O Si O Si Si O O Si O O O Hf Hf O Hf Hf O Hf Hf O O O O O O Hf O O O O O O O O O Hf Hf O O O Hf Hf O O O Hf O O O O Hf O Hf O O Hf Hf O Hf Hf Hf Hf O O O O O Hf O Hf O O O O O Hf O O O Hf O Dy O O O O Dy Dy O O O O O O Dy Y Dy Dy O Y", "tags": "10101111000111100010000110110000000110011110001110101001110001100001000111221222111212212211122122212112111212222121112212112121112222112121112211111111111111111111", "positions_angstrom": [[10.21, 4.027, 11.558], [3.743, 7.962, 6.077], [8.438, 7.182, 12.314], [6.683, 7.696, 7.972], [8.28, 6.25, 11.014], [1.211, 7.817, 9.417], [5.814, 9.617, 11.939], [2.732, 5.622, 9.187], [7.82, 4.75, 7.13], [2.595, 2.684, 7.406], [5.491, 1.182, 6.243], [1.372, 0.742, 13.156], [3.416, 3.963, 12.118], [6.225, 5.425, 15.001], [5.948, 10.044, 10.397], [7.615, 5.301, 8.648], [2.109, 6.927, 8.386], [10.08, 1.79, 8.243], [6.781, 6.634, 10.431], [6.416, 6.373, 8.856], [4.412, 10.348, 8.205], [3.906, 3.559, 7.725], [4.159, 0.345, 6.669], [7.319, 9.454, 12.554], [4.885, 8.382, 12.241], [9.396, 4.462, 6.966], [5.751, 2.726, 12.268], [4.052, 1.272, 10.537], [6.806, 7.455, 6.36], [1.114, 6.364, 7.254], [6.284, 1.548, 8.74], [2.072, 2.208, 8.842], [2.573, 7.153, 5.225], [4.028, 4.717, 8.846], [5.128, 5.672, 8.193], [0.074, 3.573, 10.06], [10.079, 7.941, 9.52], [6.64, 1.864, 7.174], [7.368, 5.939, 6.104], [0.888, 4.998, 12.117], [0.089, 1.115, 12.262], [8.693, 4.74, 11.677], [8.872, 8.823, 12.358], [9.496, 8.738, 6.432], [3.752, 9.564, 5.777], [1.523, 3.654, 6.733], [5.771, 1.727, 13.59], [0.573, 2.147, 9.44], [4.862, 4.126, 10.103], [0.493, 5.216, 5.037], [5.861, 5.188, 12.396], [6.892, 3.44, 6.897], [9.997, 2.674, 12.476], [9.544, 8.254, 7.993], [1.056, 6.641, 5.662], [9.484, 6.491, 9.964], [9.615, 8.87, 10.817], [0.588, 1.11, 10.696], [3.296, 7.754, 7.641], [2.926, 1.389, 6.516], [8.011, 1.134, 6.777], [9.361, 0.122, 12.583], [2.215, 4.701, 13.061], [10.473, 7.84, 5.48], [5.292, 7.533, 5.744], [9.605, 1.288, 6.749], [10.063, 10.273, 6.367], [5.106, 0.629, 9.49], [0.107, 3.94, 6.029], [7.954, 8.522, 5.89], [10.096, 2.412, 5.64], [5.004, 4.061, 11.683], [1.869, 2.031, 16.352], [7.294, 1.832, 14.091], [1.978, 4.032, 22.146], [8.698, 0.531, 23.528], [5.7, 6.156, 16.844], [4.696, 7.537, 21.953], [3.451, 0.533, 23.538], [6.112, 2.282, 22.427], [2.926, 6.014, 13.684], [1.277, 0.181, 16.142], [2.242, 5.138, 18.711], [9.949, 4.035, 21.942], [0.464, 4.116, 18.034], [9.948, 0.534, 21.946], [4.747, 2.286, 23.904], [9.48, 7.989, 18.278], [4.697, 0.537, 21.95], [0.865, 5.783, 22.428], [8.572, 5.245, 19.343], [4.659, 7.588, 15.648], [0.632, 2.248, 20.349], [9.946, 7.534, 21.943], [1.977, 7.535, 22.148], [2.71, 4.63, 16.497], [9.995, 2.286, 23.902], [7.555, 9.284, 23.952], [7.555, 5.779, 23.957], [8.326, 0.026, 14.538], [6.112, 9.283, 22.43], [0.896, 5.466, 20.264], [3.557, 5.691, 20.246], [2.304, 2.283, 23.963], [7.906, 7.074, 19.011], [9.994, 0.672, 19.728], [0.509, 9.42, 20.313], [2.306, 9.284, 23.962], [9.209, 8.696, 14.05], [3.45, 7.533, 23.54], [7.227, 0.533, 22.136], [4.697, 4.04, 21.952], [1.977, 0.533, 22.15], [5.818, 9.143, 20.322], [0.864, 2.283, 22.431], [5.992, 2.413, 20.261], [5.128, 9.49, 16.672], [3.365, 10.198, 16.102], [9.996, 9.279, 23.902], [8.701, 7.53, 23.529], [10.101, 3.962, 19.861], [7.554, 2.281, 23.951], [6.315, 0.47, 19.678], [4.501, 7.49, 19.745], [0.863, 9.282, 22.431], [1.092, 8.606, 18.608], [7.227, 4.033, 22.137], [7.766, 6.285, 17.139], [5.444, 0.555, 17.907], [3.474, 3.404, 18.832], [7.224, 7.531, 22.144], [3.45, 4.033, 23.539], [9.996, 5.78, 23.899], [8.7, 4.03, 23.527], [6.126, 6.01, 20.089], [1.399, 6.743, 17.893], [4.747, 5.784, 23.914], [9.859, 0.603, 15.525], [2.304, 5.784, 23.959], [5.001, 4.2, 19.803], [8.929, 2.46, 18.948], [8.158, 10.447, 19.447], [4.749, 9.286, 23.908], [6.11, 5.781, 22.435], [6.008, 7.939, 18.026], [3.186, 1.651, 12.526], [5.865, 4.2, 17.719], [1.002, 8.63, 16.277], [5.209, 0.338, 12.936], [6.753, 9.854, 15.567], [3.821, 2.723, 16.738], [2.41, 6.786, 15.951], [3.071, 8.657, 19.011], [0.646, 0.081, 18.042], [4.603, 2.213, 14.557], [8.843, 3.872, 15.543], [0.429, 5.992, 15.295], [4.029, 6.273, 17.951], [0.646, 3.823, 15.829], [4.99, 6.787, 13.59], [7.601, 4.189, 13.868], [8.06, 3.905, 17.579], [1.858, 3.436, 13.948], [9.639, 7.444, 16.012]]}, "structure_after_r2SCAN": {"cell_angstrom": [10.5, 10.5, 29.0], "elements": "Si Si O O Si O Si O Si Si O O O O O O Si O O Si O O Si O O O O O Si O O O O Si O O Si Si O O Si O Si Si O O Si Si O O O O O O Si O O O O O O O Si O O Si O Si Si O O Si O O O Hf Hf O Hf Hf O Hf Hf O O O O O O Hf O O O O O O O O O Hf Hf O O O Hf Hf O O O Hf O O O O Hf O Hf O O Hf Hf O Hf Hf Hf Hf O O O O O Hf O Hf O O O O O Hf O O O Hf O Dy O O O O Dy Dy O O O O O O Dy Y Dy Dy O Y", "tags": "10101111000111100010000110110000000110011110001110101001110001100001000111221222111212212211122122212112111212222121112212112121112222112121112211111111111111111111", "positions_angstrom": [[10.217, 4.022, 11.499], [3.743, 7.962, 6.077], [8.493, 7.172, 12.26], [6.683, 7.696, 7.972], [8.315, 6.257, 10.962], [1.23, 7.84, 9.401], [5.766, 9.569, 11.842], [2.737, 5.626, 9.193], [7.82, 4.75, 7.13], [2.595, 2.684, 7.406], [5.491, 1.182, 6.243], [1.188, 0.662, 13.273], [3.458, 3.79, 11.898], [6.388, 5.448, 14.711], [6.001, 10.055, 10.334], [7.615, 5.301, 8.648], [2.109, 6.927, 8.386], [10.08, 1.79, 8.243], [6.814, 6.676, 10.41], [6.416, 6.373, 8.856], [4.412, 10.348, 8.205], [3.906, 3.559, 7.725], [4.159, 0.345, 6.669], [7.239, 9.332, 12.517], [4.774, 8.364, 12.016], [9.396, 4.462, 6.966], [5.927, 2.632, 12.088], [4.047, 1.251, 10.524], [6.806, 7.455, 6.36], [1.114, 6.364, 7.254], [6.284, 1.548, 8.74], [2.072, 2.208, 8.842], [2.573, 7.153, 5.225], [4.028, 4.717, 8.846], [5.128, 5.672, 8.193], [0.036, 3.551, 10.0], [10.098, 7.947, 9.506], [6.64, 1.864, 7.174], [7.368, 5.939, 6.104], [0.939, 4.966, 11.978], [-0.023, 1.113, 12.285], [8.713, 4.743, 11.592], [8.846, 8.838, 12.296], [9.496, 8.738, 6.432], [3.752, 9.564, 5.777], [1.523, 3.654, 6.733], [5.749, 1.675, 13.423], [0.582, 2.128, 9.449], [4.946, 4.028, 9.968], [0.493, 5.216, 5.037], [5.866, 5.084, 12.213], [6.892, 3.44, 6.897], [9.931, 2.693, 12.442], [9.544, 8.254, 7.993], [1.056, 6.641, 5.662], [9.523, 6.486, 9.913], [9.613, 8.886, 10.765], [0.661, 1.154, 10.769], [3.296, 7.754, 7.641], [2.926, 1.389, 6.516], [8.011, 1.134, 6.777], [9.21, 0.146, 12.455], [2.308, 4.597, 12.838], [10.473, 7.84, 5.48], [5.292, 7.533, 5.744], [9.605, 1.288, 6.749], [10.063, 10.273, 6.367], [5.109, 0.632, 9.487], [0.107, 3.94, 6.029], [7.954, 8.522, 5.89], [10.096, 2.412, 5.64], [5.058, 3.909, 11.542], [1.836, 1.941, 16.077], [7.213, 1.749, 14.066], [2.132, 4.003, 21.744], [8.852, 0.502, 23.125], [5.847, 6.125, 16.55], [4.851, 7.508, 21.55], [3.605, 0.504, 23.135], [6.266, 2.254, 22.025], [3.074, 5.878, 13.429], [1.187, 0.157, 15.633], [2.35, 5.076, 18.371], [10.103, 4.006, 21.539], [0.518, 4.139, 17.668], [10.102, 0.505, 21.543], [4.901, 2.258, 23.501], [9.666, 7.95, 17.944], [4.851, 0.508, 21.547], [1.019, 5.754, 22.025], [8.673, 5.205, 19.046], [4.697, 7.53, 15.386], [0.766, 2.202, 19.933], [10.1, 7.506, 21.54], [2.132, 7.506, 21.745], [2.775, 4.507, 16.192], [10.15, 2.257, 23.499], [7.71, 9.255, 23.549], [7.709, 5.75, 23.554], [8.155, -0.073, 14.532], [6.266, 9.254, 22.027], [1.015, 5.411, 19.89], [3.663, 5.698, 19.894], [2.459, 2.255, 23.56], [8.071, 7.048, 18.688], [10.117, 0.63, 19.318], [0.793, 9.408, 19.884], [2.46, 9.255, 23.56], [9.241, 8.72, 13.943], [3.604, 7.505, 23.137], [7.381, 0.504, 21.734], [4.851, 4.012, 21.55], [2.131, 0.505, 21.747], [5.905, 9.132, 19.925], [1.018, 2.254, 22.029], [6.144, 2.411, 19.859], [4.839, 9.436, 16.568], [3.374, 10.31, 15.616], [10.15, 9.251, 23.5], [8.855, 7.501, 23.126], [10.208, 3.912, 19.504], [7.708, 2.252, 23.548], [6.401, 0.463, 19.308], [4.681, 7.426, 19.367], [1.018, 9.254, 22.028], [1.276, 8.623, 18.148], [7.382, 4.004, 21.735], [7.951, 6.229, 16.825], [5.337, 0.61, 17.618], [3.557, 3.339, 18.545], [7.378, 7.502, 21.741], [3.604, 4.004, 23.136], [10.15, 5.752, 23.496], [8.854, 4.002, 23.124], [6.242, 5.99, 19.737], [1.564, 6.731, 17.57], [4.901, 5.755, 23.511], [9.708, 0.649, 15.383], [2.458, 5.755, 23.556], [5.109, 4.169, 19.426], [9.053, 2.408, 18.592], [8.246, 10.43, 19.025], [4.903, 9.257, 23.506], [6.264, 5.752, 22.032], [6.18, 7.79, 17.778], [3.071, 1.557, 12.538], [5.997, 4.158, 17.391], [1.142, 8.595, 15.892], [5.168, 0.275, 12.843], [6.657, 9.722, 15.542], [3.82, 2.513, 16.52], [2.542, 6.659, 15.634], [3.468, 8.707, 18.141], [0.686, 0.03, 17.612], [4.539, 2.266, 14.268], [8.925, 3.852, 15.244], [0.575, 5.905, 14.947], [4.165, 6.127, 17.614], [0.686, 3.755, 15.543], [5.109, 6.763, 13.349], [7.614, 4.05, 13.635], [8.16, 3.872, 17.275], [1.902, 3.285, 13.65], [9.77, 7.315, 15.734]]}, "notes_on_the_results": {"known_limit": "Where our DFT code holds a lanthanide's 4f shell in the core, it uses pslibrary's PAW files with an added f projector. That projector was set by agreement with VASP, so a repeat in VASP isn't wholly independent. "}, "run_times": ["melt and quench of 2 cells with the learned potential PET-MAD, 64 runs (164 atoms): 2,912 to 4,964 s each on 4 vCPUs (AMD EPYC, Intel Xeon).", "r²SCAN relaxation in our DFT code, 128 runs (164 atoms): 131 to 1,145 s each on 16 vCPUs (AMD EPYC, Intel Xeon).", "HSE06 single point in our DFT code, 4 runs (164 atoms): 548 to 1,209 s each on 16 vCPUs (AMD EPYC, Intel Xeon)."]}